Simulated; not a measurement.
{"formula": "As2Te3", "space_group": "C2/m", "property": "point defect", "of": {"defect": "F on Te's site", "site": ["Te", "4i", 0.2787, 0, 0.336]}, "method": {"name": "r²SCAN+rVV10 supercell at one k-point, searched from several starting structures in PBEsol, corrected for its size, and set against HSE06's band edges, with the energies of the states that are stable or nearly so from a larger supercell of 100 atoms", "program": "VASP 6.6.1, with our DFT code for the band edges and the permittivity, and pydefect 0.10.1 for the correction", "known_error": "Twenty donors' levels were 0.15 eV from measured ones on average, but the seven deeper than 0.1 eV were 0.4 off and the worst 1.4; formation energies were 0.5 eV off for Schottky and Frenkel pairs, nearly all in halides, and a like calculation of neutral oxygen vacancies was 0.8 eV off; those tests had no larger supercell."}, "notes": ["F₂ is taken as no richer than at 1000 K and 1 bar, and all else is at 0 K.", "Only the nearest neighbours are listed, so longer bonds may be left out. An element's sites are numbered in the order in which the structure lists them.", "The remaining notes are on the crystal's structure and ground state.", "Without spin–orbit coupling, a narrow gap in r²SCAN+rVV10 of a compound of Sb, Te, Hg or Tl can be too wide as well as too narrow.", "With spin–orbit coupling a gap in r²SCAN+rVV10 is usually too narrow, so it needn't be nearer the real one than the gap without."], "structure": {"cell": {"a": 14.624, "b": 4.022, "c": 9.994, "beta": 94.77}, "sites": [["As", "4i", 0.1179, 0, 0.4386], ["As", "4i", 0.295, 0, 0.8586], ["Te", "4i", 0.1284, 0, 0.9681], ["Te", "4i", 0.2787, 0, 0.336], ["Te", "4i", 0.465, 0, 0.712]], "relaxed_in": "r²SCAN+rVV10", "starting_structure": "a measured one from the Crystallography Open Database"}, "values": {"host_band_gap_eV": 0.76, "stable_charges": [1, -1], "transition_levels": [{"charges": "+1/-1", "above_valence_band_eV": 0.51, "below_conduction_band_eV": 0.25}], "formation_energy_with_fermi_level_at_valence_band_top_eV": {"+1": 0.44, "-1": 1.47}, "formation_energy_with_fermi_level_in_mid_gap_eV": 0.82, "growth_for_these_energies": {"favours_the_defect": "most", "chemical_potentials_from_elements_at_0_K_eV": {"F": -3.06, "Te": -0.01}, "in_equilibrium_with": ["elemental As", "solid AsF₃ from the Materials Project"]}}, "ground_state": {"method": "r²SCAN+rVV10", "program": "our DFT code", "energy_above_hull_meV_per_atom": 0, "magnetic_order": "none"}, "notes_on_the_results": {"notes": ["Charges from +1 to −1 were calculated, in a supercell of 50 atoms whose images lie 10.0 Å apart. There, at one mean-value k-point, away from Γ, VASP relaxed 27 defect structures with PBEsol, and then, with r²SCAN+rVV10, the best at each charge that the defect held. A relaxation stops, often at its first step in the second functional, once it is predicted to gain under 4 meV more in the first or 8 meV in the second, and that gain is counted. One that runs out of steps may have up to 50 meV left. The size correction (after Kumagai and Oba) uses a static permittivity of 21 to 137 by axis. Each of three sites of Te had its own search through the charges. The numbers here are for the site Te2, on which the defect costs least in r²SCAN+rVV10, to within 0.05 eV, at a charge of −1.", "Aligned by the mean electrostatic potential, HSE06's valence-band top lies 0.13 eV below r²SCAN+rVV10's, and its conduction-band bottom 0.11 eV above r²SCAN+rVV10's, whose gap is 0.52 eV with the supercell's settings. These values leave out spin–orbit coupling, which narrows the ground state's gap by 0.14 eV. Unless it is said below, a deep level stays put while those edges move, so its depth changes by that edge's shift.", "With r²SCAN+rVV10, VASP also relaxed the states that are stable or nearly so in a larger supercell, of 100 atoms whose images lie 14.6 Å apart, and corrected them likewise. That changed their energies by +0.08 eV at +1, 0.00 eV at 0 and −0.09 eV at −1. The results include those changes, while the structures and any other state's energy are the first cell's. Counting from the valence-band top, the first cell alone gave (+1/−1) at 0.59 eV.", "The level (+1/−1) takes more than one electron at once (negative U), and there the charge 0 lies 0.25 eV higher by a hydrogen-like estimate.", "At a charge of +1, it has 1 As at 1.81 Å, where Te had 3 As at 2.64 to 2.94 Å, and lies 1.1 Å off the site. At a charge of −1, it has 2 As at 1.88 to 2.90 Å, where Te had 3 As at 2.64 to 2.94 Å, and lies 0.9 Å off the site, and one As atom has moved 0.8 Å away from the defect's site.", "The levels on the other sites are only for information, and are from r²SCAN+rVV10's energies in the first supercell, counted from HSE06's valence-band top. On Te3 it costs 0.12 eV more in mid-gap, and has (+1/−1) at 0.59 eV. On Te1 it costs 0.01 eV more in mid-gap, and has (+1/−1) at 0.62 eV."]}, "run_times": {"this_property": ["Our DFT code, r²SCAN single point, 2 runs (10 atoms): 6 s (40 k-points) and 16 s (120 k-points) on 4 vCPUs.", "Our DFT code, r²SCAN single point with band energies, 2 runs (10 atoms, 96 k-points): 3 s (bands at 26 k-points) and 3 s (bands at 141 k-points) on one H100 GPU.", "Our DFT code, r²SCAN single point with band energies, 2 runs (10 atoms, 96 k-points): 7 s (bands at 86 k-points) and 7 s (bands at 70 k-points) on 16 vCPUs (AMD EPYC).", "Our DFT code, r²SCAN single point with band energies (10 atoms, 81 k-points, bands at 4 k-points): 10 s on 4 vCPUs (Intel Xeon 6975P-C).", "Our DFT code, HSE06 single point with band energies (10 atoms, 60 k-points, bands at 12 k-points): 4.5 min on 16 vCPUs (AMD EPYC).", "Our DFT code, r²SCAN DFPT Γ-point phonons, permittivity and Born charges with their ground state (10 atoms, 120 k-points, 1,120-point k-mesh for the density and further k-points of its own for the field's response): 12 s on one H100 GPU.", "pydefect, finite-size charge corrections, 26 runs: 2 to 4 s each on 4 vCPUs (AMD EPYC), summing to 73 s.", "Its runs, timed or not, include those on the perfect crystal, and any on an element, but not those behind its hull of competing phases."]}}